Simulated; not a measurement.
{"formula": "In4Sn3O12", "space_group": "P1", "property": "surface energy and band edges", "of": {"face": "(0 0 1)", "terminations": ["InO2, with O at 0.45 Å beneath it as cut", "2 O, with Sn at 0.12 Å beneath it as cut"]}, "method": {"name": "r²SCAN on a slab", "program": "dft"}, "notes": ["The cut breaks 15.6 In–O (2.11 to 2.37 Å) and 5.2 Sn–O (2.07 to 2.12 Å) bonds per nm², for the two new faces together.", "The slab's two sides differ, so its energy and stress are their means, and any pair of numbers is in the order of the terminations.", "The slab is bare and stoichiometric. A learned potential (PET-OMat) chose its cut.", "The values leave out spin–orbit coupling.", "The remaining notes are on the crystal's structure and ground state.", "The gap of an oxide of Zn, Cd, In or tetravalent Sn in r²SCAN is often half the real one."], "caution": "Some of these results are doubtful; see the notes after them.", "values": {"mean_surface_energy_J_per_m2": null, "ionisation_energy_eV": null, "electron_affinity_eV": null}, "structure": {"cell": {"a": 6.214, "b": 6.28, "c": 12.418, "alpha": 99.69, "beta": 99.26, "gamma": 99.4}, "sites": [["In", "1a", 0, 0, 0], ["In", "1a", 0.0014, 0.0001, 0.5053], ["In", "1a", 0.0874, 0.2599, 0.2806], ["In", "1a", 0.2528, 0.5538, 0.0445], ["In", "1a", 0.5366, 0.1795, 0.6495], ["In", "1a", 0.7051, 0.4706, 0.9129], ["In", "1a", 0.7098, 0.4728, 0.4164], ["In", "1a", 0.79, 0.7312, 0.6952], ["Sn", "1a", 0.0821, 0.2639, 0.7804], ["Sn", "1a", 0.2546, 0.5438, 0.5466], ["Sn", "1a", 0.3961, 0.8681, 0.8461], ["Sn", "1a", 0.3989, 0.8659, 0.3477], ["Sn", "1a", 0.5314, 0.1893, 0.147], ["Sn", "1a", 0.7909, 0.7311, 0.1917], ["O", "1a", 0.0806, 0.9118, 0.2917], ["O", "1a", 0.0861, 0.9382, 0.8072], ["O", "1a", 0.2168, 0.2991, 0.6443], ["O", "1a", 0.2191, 0.2773, 0.1373], ["O", "1a", 0.2939, 0.5526, 0.8727], ["O", "1a", 0.2999, 0.5591, 0.3832], ["O", "1a", 0.3417, 0.9788, 0.5006], ["O", "1a", 0.3511, 0.9564, 0.01], ["O", "1a", 0.4379, 0.7722, 0.684], ["O", "1a", 0.4612, 0.7522, 0.1928], ["O", "1a", 0.4808, 0.1815, 0.8179], ["O", "1a", 0.4924, 0.1754, 0.3099], ["O", "1a", 0.5633, 0.452, 0.5561], ["O", "1a", 0.5738, 0.4406, 0.0571], ["O", "1a", 0.7076, 0.8056, 0.8861], ["O", "1a", 0.7156, 0.8106, 0.3901], ["O", "1a", 0.7977, 0.0399, 0.1412], ["O", "1a", 0.808, 0.4504, 0.2523], ["O", "1a", 0.8265, 0.0466, 0.6458], ["O", "1a", 0.8275, 0.4453, 0.7567], ["O", "1a", 0.9671, 0.6919, 0.0608], ["O", "1a", 0.9795, 0.2852, 0.9337], ["O", "1a", 0.9858, 0.6834, 0.5573], ["O", "1a", 0.9874, 0.2875, 0.4392]], "relaxed_in": "r²SCAN", "starting_structure": "a calculated one from the Materials Project", "slab": {"atoms": 76, "thickness_A": 24.0, "surface_cell": {"a": 6.21, "b": 6.28, "gamma": 99.4}}}, "ground_state": {"method": "r²SCAN", "program": "dft", "energy_above_hull_meV_per_atom": 39, "magnetic_order": "none"}, "notes_on_the_results": {"notes": ["As cut, the slab has an electric field inside, from a polar cut or from charge that passes between its sides, and it wasn't relaxed. Another termination of this face needn't have one. Such a field tilts a slab's levels, and makes its energy depend on its thickness. So its figures are unreliable, and none is given as a value."], "on_the_method": {"known_error": "None applies, since it gives no value."}}, "run_times": {"this_property": ["The learned potential PET-OMat, first guess at the structure, which DFT may not use (38 atoms): 19 s on 4 vCPUs (AMD EPYC).", "The learned potential PET-OMat, screening and relaxations of candidate slabs, 7 runs: from 10 s (at most 128 atoms) to 15 min (at most 128 atoms, 12 faces) on 16 vCPUs, summing to 37 min.", "r²SCAN single point, 32 runs: from 14 s (38 atoms, 32 k-points) to 10 min (152 atoms, 45 k-points, cell with vacuum) on 16 vCPUs (AMD EPYC), summing to 78 min.", "r²SCAN single point (228 atoms, 27 k-points, cell with vacuum): 12 min on 32 vCPUs (AMD EPYC).", "r²SCAN relaxation in a fixed cell, 6 runs (cell with vacuum, 6 steps): from 37 s (76 atoms, 6 k-points) to 4.8 min (228 atoms, 4 k-points) on 16 vCPUs (AMD EPYC), summing to 13 min.", "r²SCAN single point with band energies, 5 runs: from 13 s (38 atoms, 18 k-points, bands at 1 k-point) to 12 min (228 atoms, 10 k-points, bands at 11 k-points, cell with vacuum) on 16 vCPUs (AMD EPYC), summing to 17 min.", "HSE06 single point with band energies (38 atoms, 24 k-points, bands at 2 k-points): 57 s on 32 vCPUs (AMD EPYC).", "HSE06 single point, 3 runs (cell with vacuum): from 46 s (76 atoms, 2 k-points) to 8.6 min (152 atoms, 3 k-points) on 16 vCPUs (AMD EPYC), summing to 10 min.", "Together these used 48 vCPU-hours.", "These runs were for 8 cuts of its faces together."]}}